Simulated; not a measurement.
{"formula": "MgGeO3", "space_group": "C2/c", "property": "point defect", "of": {"defect": "Al on Mg's site", "site": ["Mg", "4e", 0, 0.0926, 0.25]}, "method": {"name": "HSE06 supercell at one k-point, with the atoms held where r²SCAN left them after a search in PBEsol, and corrected for its size", "program": "VASP 6.6.1, with our DFT code for the band gap and the permittivities, and pydefect 0.10.1 for the correction", "known_error": "Twenty donors' levels were 0.13 eV from measured ones on average, but the eight deeper than 0.1 eV were 0.3 off and the worst 1.2."}, "notes": ["Charges from +1 to −1 were calculated, in a supercell of 80 atoms whose images lie 10.0 Å apart. There, at one mean-value k-point, away from Γ, VASP relaxed nine defect structures with PBEsol, and then, with r²SCAN, the best at each charge that the defect held. A relaxation stops, often at its first step in the second functional, once it is predicted to gain under 4 meV more in the first or 8 meV in the second, and that gain is counted. One that runs out of steps may have up to 50 meV left. The size correction (after Kumagai and Oba) uses a static permittivity of 7.5 to 9.0 by axis. Of two sites it is on the one that is lowest at a charge of +1, by 0.39 eV in PBEsol. Its other charges were started only there, and on another site its levels may differ.", "Only the nearest neighbours are listed, so longer bonds may be left out.", "The remaining notes are on the crystal's structure and ground state.", "The gap in r²SCAN is typically 20 to 30% too narrow, by our tests."], "caution": "Some of these results are doubtful; see the notes after them.", "values": {"host_band_gap_eV": 4.59, "stable_charges": [1, 0], "further_charges_may_be_stable": true, "transition_levels": [{"charges": "+1/0", "above_valence_band_eV": null, "below_conduction_band_eV": null}]}, "structure": {"cell": {"a": 9.604, "b": 8.931, "c": 5.163, "beta": 100.84}, "sites": [["Mg", "4e", 0, 0.0926, 0.25], ["Mg", "4e", 0, 0.7305, 0.25], ["Ge", "8f", 0.1997, 0.4052, 0.29], ["O", "8f", 0.116, 0.0904, 0.6309], ["O", "8f", 0.1172, 0.2566, 0.1182], ["O", "8f", 0.1389, 0.4302, 0.5981]], "relaxed_in": "r²SCAN", "starting_structure": "a measured one from the Crystallography Open Database"}, "ground_state": {"method": "r²SCAN", "program": "our DFT code", "energy_above_hull_meV_per_atom": 0, "magnetic_order": "none"}, "notes_on_the_results": {"notes": ["VASP then ran HSE06 on two of the defect's structures and on the perfect cell, with the atoms held. Those are the states that were stable in r²SCAN or might become so, and the hybrid hasn't tested any other charge. The valence-band top is the perfect cell's highest level, moved by r²SCAN's step from its k-point to the true top, and the gap of 4.6 eV is HSE06's by our DFT code.", "As the Fermi level rises through the gap, the defect's charge goes from +1 to 0. (+1/0) isn't settled: at a charge of 0, the search for a trapped electron found only one that has at most a quarter of its orbital on any one atom, and whose depth this method can't give. Such a carrier can still be a small polaron that one atom shares with its neighbours. By r²SCAN or r²SCAN+rVV10, with the self-interaction taken out, most that we examined had over two thirds of their orbital on seven atoms. It isn't known whether the defect can turn negative.", "Counting from the valence-band top, the study from r²SCAN's energies, in the same gap, has (+1/0) not settled.", "At a charge of +1, it has 6 O at 1.90 to 1.99 Å, where Mg had 6 O at 2.04 to 2.13 Å.", "In HSE06 some of the charge is in a band at a charge of 0, so that state is left out.", "These further numbers aren't settled. A state at a charge of 0 isn't counted, since some of the charge is in a band. If it is counted, then by HSE06's own states, at +1 and 0, (+1/0) lies 0.16 eV inside the conduction band. The energy of an electron in a wide orbital depends on the cell. At its one k-point, the perfect crystal's lowest empty level lies 0.59 eV above the conduction-band bottom, and the electron gains up to 0.15 eV by exchange with itself.", "HSE06 often makes so wide a gap too narrow, by a few tenths of an eV or, in the widest, by over 2 eV, so levels may lie further from one edge or both than is given, and one just inside the true gap may be missed."]}, "run_times": {"this_property": ["Our DFT code, r²SCAN single point (20 atoms, 48 k-points): 9 s on 4 vCPUs (AMD EPYC).", "Our DFT code, HSE06 single point with band energies (20 atoms, 30 k-points, bands at 1 k-point): 48 s on 16 vCPUs (AMD EPYC).", "Our DFT code, r²SCAN single point with band energies (20 atoms, 90 k-points, bands at 4 k-points): 15 s on 4 vCPUs (AMD EPYC).", "Our DFT code, r²SCAN DFPT Γ-point phonons, permittivity and Born charges with their ground state (20 atoms, 48 k-points, further k-points of its own for the field's response): 42 s on 16 vCPUs (AMD EPYC).", "pydefect, finite-size charge corrections, 12 runs: 2 to 3 s each on 4 vCPUs, summing to 25 s.", "Its runs, timed or not, include those on the perfect crystal, and the semilocal search for the defect's structures."]}}